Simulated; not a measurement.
{"formula": "MoCrNi14", "space_group": "P4/mmm", "property": "electric field gradients and quadrupole couplings", "method": {"name": "r²SCAN", "program": "our DFT code", "known_error": "In our tests on 74 crystals, none a known magnet or with a U, 83 quadrupole couplings lay typically 10% from the measured ones, but small ones can be far off, and in four salts with nearly degenerate d orbitals Fe's Mössbauer splittings were mostly 1.6 to 3 times too large."}, "notes": ["The gradients are for atoms at rest. Vzz is the tensor's principal value of largest size. A coupling is the size of eQVzz/h, for the isotope's tabulated quadrupole moment Q (Stone, IAEA, INDC(NDS)-0833, 2021). A site's number counts its element's sites in the structure's order.", "The gradients are those of the magnetic state, whose order, uneven filling of the orbitals or slight distortion can give a site a gradient or an asymmetry that the structure's symmetry forbids. Where it makes a site's atoms differ, the largest is given. An NQR line leaves out the hyperfine field of that order, which would split it.", "The remaining notes are on the crystal's structure and ground state.", "r²SCAN puts the magnetic metals Cr, Fe and Co too low in energy beside many of their compounds, so one that has been made can seem unstable, most of all where that element is among its competing phases.", "r²SCAN can give a metal moments that are too large, or that the real one lacks, and can choose the wrong order."], "caution": "Some of these results are doubtful; see the notes after them.", "structure": {"cell": {"a": 4.984, "c": 7.027}, "sites": [["Mo", "1a", 0, 0, 0], ["Cr", "1c", 0.5, 0.5, 0], ["Ni", "1b", 0, 0, 0.5], ["Ni", "1d", 0.5, 0.5, 0.5], ["Ni", "2e", 0, 0.5, 0.5], ["Ni", "2f", 0, 0.5, 0], ["Ni", "8r", 0.2503, 0.2503, 0.2548]], "relaxed_in": "r²SCAN", "starting_structure": "a calculated one from the Alexandria database"}, "values": {"sites": {"Mo": {"Vzz_1e21_V_per_m2": 0.68, "asymmetry": 0.0, "isotope": "95Mo", "quadrupole_coupling_size_MHz": 0.363, "highest_NQR_line_MHz": 0.109}, "Cr": {"Vzz_1e21_V_per_m2": 0.04, "asymmetry": 0.0, "Vzz_axis": "along c", "isotope": "53Cr", "quadrupole_coupling_size_MHz": 0.152, "highest_NQR_line_MHz": 0.076}, "Ni1": {"Vzz_1e21_V_per_m2": -0.64, "asymmetry": 0.0, "isotope": "61Ni", "quadrupole_coupling_size_MHz": 2.52, "highest_NQR_line_MHz": 1.26}, "Ni2": {"Vzz_1e21_V_per_m2": -3.86, "asymmetry": 0.0, "isotope": "61Ni", "quadrupole_coupling_size_MHz": 15.1, "highest_NQR_line_MHz": 7.56}, "Ni3": {"Vzz_1e21_V_per_m2": 1.35, "asymmetry": 0.59, "isotope": "61Ni", "quadrupole_coupling_size_MHz": 5.29, "highest_NQR_line_MHz": 2.8}, "Ni4": {"Vzz_1e21_V_per_m2": 3.11, "asymmetry": 0.98, "isotope": "61Ni", "quadrupole_coupling_size_MHz": 12.2, "highest_NQR_line_MHz": 7.01}, "Ni5": {"Vzz_1e21_V_per_m2": 0.97, "asymmetry": 0.04, "isotope": "61Ni", "quadrupole_coupling_size_MHz": 3.78, "highest_NQR_line_MHz": 1.89}}}, "ground_state": {"method": "r²SCAN", "program": "our DFT code", "energy_above_hull_meV_per_atom": 38, "magnetic_order": "ferrimagnetic", "kind_of_order_is_decided_in_this_method": false}, "notes_on_the_results": {"notes": ["At Cr, a coarser mesh of k-points changes the gradient by 52%.", "By Löwdin's projections, Cr's d orbitals hold 5.08 electrons, and dxy + dx²−y² − (dxz + dyz)/2 − dz² is 0.00, with z along the axis of Vzz. These counts move charge from anions to cations, so they compare only between sites with like neighbours, and to about 0.03 electron. A positive imbalance makes Vzz more positive, but uneven p orbitals, which aren't counted, often outweigh it.", "The gradient at Ni1, Ni2, Ni3, Ni4 and Ni5 is less sure than the known error says. In our repeats of gradients over 0.3 × 10²¹ V/m² that passed our other checks, our DFT code's and VASP's sizes differed by over a quarter at 17 of 48 sites of Ni and 12 of 44 of Ir, against 4% of all others.", "At Mo, Ni1, Ni2, Ni3, Ni4 and Ni5, a coarser mesh of k-points may change the gradient by up to a quarter, or by 0.04 × 10²¹ V/m² where it is small.", "Where the asymmetry is near 1, Vzz's sign and axis say little.", "The remaining notes are on the crystal's structure and ground state.", "The magnetic order is undecided, since the lowest states are too close to rank with confidence."]}, "run_times": {"this_property": ["Our DFT code, r²SCAN single point with electric field gradients, 2 runs (16 atoms, spin-polarised): 83 s (490 k-points) and 2.3 min (1,134 k-points) on 16 vCPUs (Intel Xeon).", "Our DFT code, r²SCAN single point (16 atoms, 1,210 k-points, spin-polarised): 3.2 min on 16 vCPUs (Intel Xeon).", "Together these used 1.8 vCPU-hours."]}}